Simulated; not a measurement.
{"formula": "Ni2Fe3Sn(PO4)6", "space_group": "R3", "property": "surface energy and work function", "of": {"face": "(0 1 -1 2)", "terminations": ["half a plane of Ni, with 2 O at 0.15 Å beneath it as cut", "half a plane of Ni, with 2 O at 0.17 Å and 4 O at 0.99 Å beneath it as cut"]}, "method": {"name": "r²SCAN on a slab", "program": "dft", "known_error": "In our r²SCAN tests on four faces of Fe and Ni, work functions were 0.25 to 1.0 eV too low, and Fe's mean surface energy matched measurement; other magnets' are untested."}, "notes": ["The slab was started in the crystal's magnetic order, and no other was tried at the face.", "The surface stress is rough: in our test on one face of a metal, it went from 0.8 to 1.9 N/m with the mesh and the thickness.", "The moments are sizes, for each element's outermost atoms, however deep those lie. Each is within a sphere whose radius is about 0.4 of its atom's shortest bond, so a change in that bond at the face changes the value by that alone.", "The cut leaves half of one plane on each side, and a face that ends in a whole plane can have very different values.", "The cut breaks 8.3 Ni–O (2.06 to 2.18 Å), 4.2 Fe–O (2.04 to 2.06 Å) and 1.4 Sn–O (2.07 Å) bonds per nm², for the two new faces together.", "The slab's two sides differ, so its energy and stress are their means, and any pair of numbers is in the order of the terminations.", "In r²SCAN+U (U = 2.4 eV on Ni and 2.5 eV on Fe) the crystal is a metal. Here it's relaxed and cut without the U, which our slabs keep only for closed shells, or for magnets with a clear gap. The slab's d or f electrons may still have settled in other orbitals than the crystal's, which isn't checked directly.", "The slab's atoms weren't shaken in DFT, so any distortion that orders the orbitals at the face may have been missed. In our tests with a U on six faces whose ions have a choice of orbitals, shaking lowered two surface energies, by 12 and 23%.", "The slab is bare and stoichiometric. A learned potential (PET-OMat) chose its cut and starting positions, from which r²SCAN relaxed it, with its middle held. A reconstruction may have been missed, and no other thickness was tried.", "The values leave out spin–orbit coupling.", "The remaining notes are on the crystal's structure and ground state.", "Without a U, r²SCAN can turn an insulating oxide or halide with moments into a metal.", "r²SCAN can give a metal moments that are too large, or that the real one lacks, and can choose the wrong order."], "caution": "Some of these results are doubtful; see the notes after them.", "structure": {"cell": {"a": 8.558, "c": 20.415}, "sites": [["Ni", "3a", 0, 0, 0.0003], ["Ni", "3a", 0, 0, 0.4953], ["Fe", "3a", 0, 0, 0.1408], ["Fe", "3a", 0, 0, 0.3518], ["Fe", "3a", 0, 0, 0.6405], ["Sn", "3a", 0, 0, 0.8541], ["P", "9b", 0.0055, 0.2972, 0.2464], ["P", "9b", 0.0342, 0.6671, 0.4121], ["O", "9b", 0.0078, 0.8002, 0.8084], ["O", "9b", 0.0123, 0.834, 0.4211], ["O", "9b", 0.0167, 0.2035, 0.3073], ["O", "9b", 0.0182, 0.1849, 0.9232], ["O", "9b", 0.1379, 0.4684, 0.851], ["O", "9b", 0.1429, 0.6738, 0.3521], ["O", "9b", 0.1691, 0.6823, 0.7371], ["O", "9b", 0.1689, 0.4891, 0.237]], "relaxed_in": "r²SCAN", "starting_structure": "a calculated one from the Materials Project", "slab": {"atoms": 72, "thickness_A": 12.0, "surface_cell": {"a": 8.41, "b": 8.56, "gamma": 90.0}}}, "values": {"mean_surface_energy_J_per_m2": 0.6, "work_function_eV": [7.75, 7.32], "mean_tensile_surface_stress_averaged_over_directions_N_per_m": 0.2, "outer_atoms_move_out_from_slab_middle_A": [{"Ni": -1.05}, {"Ni": -1.06}], "moment_within_spheres_of_topmost_atoms_μB": [{"Ni": 1.59, "Fe": 3.71}, {"Ni": 1.57, "Fe": 3.78}], "their_moment_within_spheres_in_the_crystal_μB": [{"Ni": 1.71, "Fe": 3.75}, {"Ni": 1.7, "Fe": 3.83}]}, "ground_state": {"method": "r²SCAN", "program": "dft", "energy_above_hull_meV_per_atom": 44, "magnetic_order": "ferromagnetic", "kind_of_order_is_decided_in_this_method": false}, "notes_on_the_results": {"notes": ["Those differ slightly, which adds to the error of any difference between the runs, and can by itself fail a check.", "Relaxing moves Ni atoms by up to 1.4 Å, so the values are of a face that has rearranged, and may no longer end as it was cut.", "The slab has a gap of 0.12 eV, at whose middle the Fermi level is taken.", "The remaining notes are on the crystal's structure and ground state.", "The magnetic order is undecided, since the lowest states are too close to rank with confidence.", "The ground state's Fermi level lies about 0.2 eV below a gap of about 1.6 eV, with 1 hole between them for every 36 atoms. A functional without exact exchange, or a high symmetry, can spread out a carrier that the real crystal traps."]}, "run_times": {"this_property": ["The learned potential PET-OMat, first guess at the structure, which DFT may not use (36 atoms): 15 s on 4 vCPUs (AMD EPYC).", "The learned potential PET-OMat, screening and relaxations of candidate slabs, 5 runs: from 10 s (at most 96 atoms) to 21 min (at most 185 atoms, 12 faces) on 16 vCPUs (AMD EPYC), summing to 34 min.", "r²SCAN relaxation in a fixed cell, 2 runs (spin-polarised, cell with vacuum, 7 steps): 4.0 min (72 atoms, 25 k-points) and 8.3 min (108 atoms, 20 k-points) on 16 vCPUs (AMD EPYC).", "r²SCAN single point, 5 runs (spin-polarised): from 3.8 min (36 atoms, 490 k-points) to 13 min (36 atoms, 560 k-points) on 16 vCPUs, summing to 39 min.", "r²SCAN single point with band energies (72 atoms, 49 k-points, bands at 20 k-points, spin-polarised, cell with vacuum): 6.5 min on 16 vCPUs (AMD EPYC).", "r²SCAN relaxation in a fixed cell, with its SCF unconverged (72 atoms, 25 k-points, spin-polarised, cell with vacuum): 11 min on 16 vCPUs (AMD EPYC).", "r²SCAN relaxation in a fixed cell (72 atoms, 25 k-points, spin-polarised, cell with vacuum, 13 steps): 87 min on 32 vCPUs (Intel Xeon).", "r²SCAN relaxation in a fixed cell (72 atoms, 25 k-points, spin-polarised, cell with vacuum, 10 steps): 24 min on 16 vCPUs (AMD EPYC).", "r²SCAN single point, 2 runs (72 atoms, 49 k-points, spin-polarised, cell with vacuum): 8.9 to 11 min each on 16 vCPUs (AMD EPYC).", "r²SCAN single point with band energies (72 atoms, 49 k-points, bands at 8 k-points, spin-polarised, cell with vacuum): 12 min on 16 vCPUs (AMD EPYC).", "Together these used 89 vCPU-hours.", "These runs were for 4 cuts of its faces together."]}}